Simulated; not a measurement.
{"fragment": "Cp", "formula": "C5H5", "abbreviations": {"Cp": "cyclopentadienyl, C5H5"}, "face": "Ir(211)", "about": "Part of a network of reactions for the thermal atomic layer deposition of Ir on itself. The slab was cut from the crystal at rev-vdW-DF2's lattice (a = 3.859 Å), and is 8.5 Å thick, with its lowest 50% of atoms held. It has (111) terraces three atoms wide, between (100) steps. In rev-vdW-DF2's tests of this slab with Cl, CO and an adatom, a finer k-mesh than the energies' moved an energy of adsorption by up to 0.008 eV (0.4%), a wider cell (where the site was the same) by 0.009 eV (0.5%), and more held layers by 0.02 eV (1.2%), where the percentages are of those energies' mean size.", "method": "Plane-wave PAW DFT. rev-vdW-DF2 made the structures and vibrations, from starts that learned potentials proposed, and r²SCAN+rVV10, optB88-vdW and RPBE are single points on those structures. optB88-vdW is close kin to rev-vdW-DF2, so their agreement shows little, and RPBE has no dispersion, so it binds large fragments too weakly. A star marks what is adsorbed. Each fragment is alone in its cell on a clean face, where a film that grows is crowded and rough. Energies are electronic, with no zero-point energy unless they say so. The slab is Ir72, with its lowest 36 atoms held, in a cell of 1.09 nm² by 25 Å, with a dipole correction. Its k-mesh is 2×2 shifted for structures and 3×3 shifted for energies, which are extrapolated from a Gaussian smearing of 0.2 eV. Each energy had a search for lower electronic states. rev-vdW-DF2's also tested for a magnet, and the other methods have spin only where it found one. Free molecules and solids were relaxed in rev-vdW-DF2 too, in cells and meshes of their own, and each method has one cutoff for them and the slab. Atoms count as bonded within 1.22 times the sum of their covalent radii plus 0.1 Å, and hollows of different stacking aren't told apart. Wavenumbers are with the slab held still, so by the reduced mass the stretch of a bond to one of its atoms is too low, by up to about half where that atom is much the lighter.", "search": "The learned potential PET-MAD relaxed 112 starts, which were made by docking it at random sites. It then tried 96 changes to the lowest. Another learned potential relaxed 144 more starts. DFT relaxed 5 of the proposed structures.", "known_errors": ["Against 9 binding energies of H, O and small molecules on Ru, Rh and Ir, derived from measurements, the mean absolute error was 0.33 eV (29% of the mean size) in rev-vdW-DF2, 0.49 (43%) in r²SCAN+rVV10, 0.33 (29%) in optB88-vdW and 0.29 (25%) in RPBE. In rev-vdW-DF2, all of them were too strong. RPBE's error is mostly that of NH₃ and two alkanes, which it binds too weakly or not at all. In rev-vdW-DF2, 7 differences between them of over 0.2 eV (0.61 on average) were 25% off, and 100% had the right sign. So rev-vdW-DF2 missed our pass mark (0.2 eV and 25%, with differences under 50% off and 85% right in sign). Trends between faces are barely tested. No measured case had a halogen, a precursor or a large ligand, or was on Mo or a compound.", "A random 75 early fragments were searched again, about three times as hard and from another seed. In rev-vdW-DF2 that found a state over 0.1 eV lower (3% of a mean formation energy) in 6 of them, by at most 0.8 eV. The larger ones among them had had about 50 to 65 starts on PET-MAD, where later ones have 112."], "first_starts_that_became_something_else_on_PET-MAD": {"cyclo[CCHCHCHCH]* + H*": 7}, "formation_energy_eV": {"reaction": "5 CH4(g) → (Cp)* + 7.5 H2(g)", "rev-vdW-DF2": 3.14, "r²SCAN+rVV10": 3.54, "optB88-vdW": 3.28, "RPBE": 4.92, "range": "1.78 eV, 48% of their mean size (0.40 eV without RPBE)", "signs": "agree"}, "in_rev-vdW-DF2": {"bonded": "C to 1 Ir (×5)", "bonds_to_the_slab_Å": {"C1–Ir(s)": [2.21], "C3–Ir(s)": [2.21], "C5–Ir(s)": [2.16], "C7–Ir(s)": [2.2], "C9–Ir(s)": [2.16]}, "own_bonds_Å": {"C1–C3": 1.47, "C3–C5": 1.44, "C5–C7": 1.5, "C1–C9": 1.44, "C7–C9": 1.5}, "bader_charge_e": -0.13, "bader_charges_e": {"C1": -0.09, "C3": -0.09, "C5": -0.1, "C7": -0.09, "C9": -0.1}, "work_function_eV": {"clean": 5.53, "with_it": 4.72}, "d_band_centre_of_the_bonded_atoms_when_clean_eV": -2.03, "largest_move_of_a_slab_atom_Å": 0.12, "wavenumbers_cm-1": "128 131 176 341 403 414 579 608 738 752 788 800 819 882 904 907 931 967 1021 1037 1216 1222 1292 1313 1357 3020 3086 3089 3098 3109", "poses_and_their_eV_above_it_on_the_structures_mesh": [["C to 1 Ir (×5)", 0.0], ["C to 1 Ir (×5)", 0.19], ["C to 1 Ir (×4)", 0.21], ["C to 1 Ir (×4)", 0.29], ["C to 1 Ir (×4); C to 2 Ir", 0.3]], "structure_Å": "C1 0.00 0.00 2.15; H2 0.94 0.22 2.65; C3 -1.14 0.93 2.15; H4 -1.11 1.90 2.65; C5 -2.34 0.17 1.88; H6 -3.33 0.45 2.24; C7 -1.97 -1.25 1.59; H8 -2.62 -2.05 1.97; C9 -0.50 -1.32 1.88; H10 -0.04 -2.24 2.24; Ir(s) 0.38 -0.60 0.05; Ir(s) -1.80 1.18 0.05; Ir(s) -2.10 -1.41 -0.61"}, "run_times": ["a search for a fragment's poses with the learned potential PET-MAD (82 atoms): 530 s on 16 vCPUs (AMD EPYC).", "relaxations with a learned potential, and not DFT (82 atoms): 21 s on one shared H100.", "rev-vdW-DF2 relaxation of a slab, 6 runs (72 to 82 atoms): 37 to 614 s each on 16 vCPUs (AMD EPYC, Intel Xeon).", "rev-vdW-DF2 single point on a slab, with a search for lower electronic states, 3 runs (72 to 82 atoms): 23 to 911 s each on 16 vCPUs (AMD EPYC, Intel Xeon).", "r²SCAN+rVV10 single point on a slab, with a search for lower electronic states, 2 runs (72 to 82 atoms): 120 to 338 s each on 16 vCPUs (AMD EPYC, Intel Xeon).", "optB88-vdW single point on a slab, with a search for lower electronic states, 2 runs (72 to 82 atoms): 48 to 85 s each on 16 vCPUs (AMD EPYC, Intel Xeon).", "RPBE single point on a slab, with a search for lower electronic states, 2 runs (72 to 82 atoms): 37 to 44 s each on 16 vCPUs (AMD EPYC).", "rev-vdW-DF2 force constants of an adsorbate by finite differences in the DFT code, 2 runs (82 atoms): 528 to 1,095 s each on 16 vCPUs (AMD EPYC, Intel Xeon)."]}